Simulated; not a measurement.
{"formula": "LaB2O4Br", "space_group": "P-1", "property": "spin–orbit splittings at the band edges", "method": {"name": "r²SCAN with spin–orbit coupling", "program": "dft", "known_error": "In our tests on 11 semiconductors with no atom heavier than tellurium, r²SCAN's split-off energies were typically 5% under the measured ones (in Carrier and Wei, arXiv:cond-mat/0403409), while its gaps are usually too narrow, and its spin splittings have had only one test against measurement (Sakano et al., arXiv:1205.3005)."}, "notes": ["The bands, and so the gap, were made self-consistent with spin–orbit coupling, with no atom moved.", "The crystal has an inversion, which with time reversal keeps every level twofold, so no band's spins are split.", "Coordinates of k are in the reciprocal axes of the conventional cell.", "The remaining notes are on the crystal's structure and ground state.", "The gap in r²SCAN is typically 20 to 30% too narrow, by our tests."], "structure": {"cell": {"a": 4.245, "b": 6.662, "c": 8.508, "alpha": 81.87, "beta": 89.4, "gamma": 72.08}, "sites": [["La", "2i", 0.2149, 0.0326, 0.2135], ["B", "2i", 0.1647, 0.3511, 0.8597], ["B", "2i", 0.4389, 0.4371, 0.1838], ["O", "2i", 0.1012, 0.4645, 0.1683], ["O", "2i", 0.1608, 0.1552, 0.9217], ["O", "2i", 0.3646, 0.7629, 0.7997], ["O", "2i", 0.4754, 0.3766, 0.8295], ["Br", "2i", 0.1438, 0.2143, 0.5429]], "relaxed_in": "r²SCAN", "starting_structure": "a calculated one from the Open Quantum Materials Database"}, "values": {"r²SCAN_gap_without_the_coupling_eV": 3.96, "r²SCAN_gap_with_the_coupling_eV": 3.88, "valence_top_at": "near k = (0.11, 0.06, 0.26)", "conduction_bottom_at": "near k = (0.22, 0.33, −0.11)", "valence_spin_splitting_meV": 0, "valence_spin_splitting_coefficient_α_eV_Å": 0, "conduction_spin_splitting_meV": 0, "conduction_spin_splitting_coefficient_α_eV_Å": 0}, "ground_state": {"method": "r²SCAN", "program": "dft", "energy_above_hull_meV_per_atom": 0, "magnetic_order": "none"}, "notes_on_the_results": {"notes": ["Without the coupling, neither edge is a threefold level that lies clear of the other bands, so no split-off energy is given."]}, "run_times": {"this_property": ["r²SCAN+SOC single point with band energies (16 atoms, 48 k-points, with a search for the band edges over many further k-points): 16 s on 16 vCPUs (Intel Xeon)."]}}